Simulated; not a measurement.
{"formula": "Ag2MgSiSe3S", "space_group": "Cm", "property": "point defect", "of": {"defect": "F on Se's site", "site": ["Se", "4b", 0.1082, 0.2273, 0.7121]}, "method": {"name": "HSE06 supercell at one k-point, with the atoms held where r²SCAN left them after a search in PBEsol, and corrected for its size", "program": "VASP 6.6.1, with our DFT code for the band gap and the permittivities, and pydefect 0.10.1 for the correction", "known_error": "Twenty donors' levels were 0.13 eV from measured ones on average, but the eight deeper than 0.1 eV were 0.3 off and the worst 1.2."}, "notes": ["Charges from +1 to −1 were calculated, in a supercell of 48 atoms whose images lie 10.8 Å apart. There, at one mean-value k-point, away from Γ, VASP relaxed twelve defect structures with PBEsol, and then, with r²SCAN, the best at each charge that the defect held. A relaxation stops, often at its first step in the second functional, once it is predicted to gain under 4 meV more in the first or 8 meV in the second, and that gain is counted. One that runs out of steps may have up to 50 meV left. The size correction (after Kumagai and Oba) uses a static permittivity of 8.3 to 8.6 by axis. Of two sites it is on the one that is lowest at a charge of +1, by 0.14 eV in PBEsol. Its other charges were started only there, and on another site its levels may differ.", "Only the nearest neighbours are listed, so longer bonds may be left out.", "The remaining notes are on the crystal's structure and ground state.", "r²SCAN puts Cu's and Ag's filled d levels too high, so such a compound's gap is typically 0.6 to 1.1 eV too narrow, and can close."], "values": {"host_band_gap_eV": 1.9, "stable_charges": [1, -1], "transition_levels": [{"charges": "+1/-1", "above_valence_band_eV": 1.55, "below_conduction_band_eV": 0.35}]}, "structure": {"cell": {"a": 7.998, "b": 8.095, "c": 7.183, "beta": 123.52}, "sites": [["Ag", "4b", 0, 0.2327, 0], ["Mg", "2a", 0.4898, 0, 0.482], ["Si", "2a", 1.0006, 0, 0.4858], ["Se", "2a", 0.6573, 0, 0.2548], ["Se", "4b", 0.1082, 0.2273, 0.7121], ["S", "2a", 0.1167, 0, 0.2787]], "relaxed_in": "r²SCAN", "starting_structure": "a calculated one from the Open Quantum Materials Database"}, "ground_state": {"method": "r²SCAN", "program": "our DFT code", "energy_above_hull_meV_per_atom": 54, "magnetic_order": "none"}, "notes_on_the_results": {"notes": ["VASP then ran HSE06 on four of the defect's structures and on the perfect cell, with the atoms held. Those are the states that were stable in r²SCAN or might become so, and the hybrid hasn't tested any other charge. The valence-band top is the perfect cell's highest level, moved by r²SCAN's step from its k-point to the true top, and the gap of 1.9 eV is HSE06's by our DFT code.", "As the Fermi level rises through the gap, the defect's charge goes from +1 to −1. (+1/−1) lies 1.55 eV above the valence-band top and 0.35 eV below the conduction-band bottom. It takes more than one electron at once (negative U), and there the charge 0 lies 0.31 eV higher by a hydrogen-like estimate.", "Counting from the valence-band top, the study from r²SCAN's energies, in the same gap, has (+1/−1) at 1.48 eV.", "At a charge of +1, it has 1 Si at 1.72 Å and 1 Mg at 2.11 Å, where Se had 1 Si at 2.29 Å, 1 Mg at 2.60 Å and 2 Ag at 2.65 Å (of which 2 Ag are now 4.14 to 4.20 Å away), and lies 1.0 Å off the site, and 2 Ag atoms have moved 0.8 Å away from the defect's site. At a charge of −1, it has 1 Mg at 1.83 Å and 2 Ag at 2.47 to 2.62 Å, where Se had 1 Si at 2.29 Å, 1 Mg at 2.60 Å and 2 Ag at 2.65 Å (of which 1 Si is now 3.39 Å away), and lies 1.3 Å off the site, and one Mg atom has moved 0.8 Å towards the defect's site."]}, "run_times": {"this_property": ["Our DFT code, r²SCAN single point (8 atoms, 60 k-points): 12 s on 4 vCPUs (AMD EPYC).", "Our DFT code, HSE06 single point with band energies (8 atoms, 75 k-points, bands at 1 k-point): 1.7 min on 16 vCPUs (AMD EPYC).", "Our DFT code, r²SCAN single point with band energies (8 atoms, 100 k-points, bands at 4 k-points): 18 s on 4 vCPUs (AMD EPYC).", "Our DFT code, r²SCAN DFPT Γ-point phonons, permittivity and Born charges with their ground state (8 atoms, 128 k-points, further k-points of its own for the field's response): 88 s on 16 vCPUs (AMD EPYC).", "pydefect, finite-size charge corrections, 16 runs: 2 to 4 s each on 4 vCPUs (AMD EPYC), summing to 48 s.", "Its runs, timed or not, include those on the perfect crystal, and the semilocal search for the defect's structures."]}}